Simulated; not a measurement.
{"formula": "LaY2Ni3In3", "space_group": "Amm2", "property": "orbital make-up of the electronic states", "method": {"name": "r²SCAN, with Löwdin's projections of the states", "program": "our DFT code", "known_error": "In our tests on 61 crystals, our DFT code and VASP agreed within 0.05 eV on a centre and 1 point on a share nine times in ten, but another choice of orbitals often changes a share by 10 to 60% of itself, and typically moves a centre by 0.1 eV, or by 0.3 for an early metal's d and 0.7 for a metal's p."}, "notes": ["Our DFT code projects the states on free atoms' orbitals, made orthogonal by Löwdin's method, and our own script averages over energy, so counts and shares are approximate.", "A shell's centre is the mean energy of the middle 80% of its filled states, over all its element's atoms, and its marks are the means around their 10% and 90% points. Its count includes its share of the bonds, so a formally empty shell has one too.", "Energies are from the Fermi level, and states are counted down to −12 eV, or −17 for La 5d, Y 4d, In 5s and In 5p. A shell may have gaps between its marks, so its centre is a mean and needn't be a level. Weight in a distant band can pull a mark far out, and the centre too.", "Densities of states are of both spins, and are converged to about 5%, except beside narrow peaks and in dips. Those at the Fermi level are averaged over about 0.1 eV, so beside a steep edge they take in its tail.", "The rest of the states lies in shells that aren't named, such as most elements' outer s, or in no orbital, as between the atoms. Most metals' empty p shells aren't projected on, so their neighbours' counts and shares take in part of that weight.", "The d shells of La and Y are wide enough to take in part of the neighbours' states, so their weight in the filled states and at the Fermi level can be too high.", "The f shell of La is empty in the free atom, so its count is mixed in from other states, and its weight in the filled states and at the Fermi level depends much on the projection.", "These states are calculated without spin–orbit coupling, which would split In 5p."], "structure": {"cell": {"a": 3.821, "b": 12.869, "c": 7.586}, "sites": [["La", "2a", 0, 0, 0], ["Y", "4d", 0, 0.2054, 0.375], ["Ni", "2a", 0, 0, 0.5832], ["Ni", "4e", 0.5, 0.1662, 0.0796], ["In", "2b", 0.5, 0, 0.3414], ["In", "4e", 0.5, 0.1292, 0.7021]], "relaxed_in": "r²SCAN", "starting_structure": "a calculated one from the Open Quantum Materials Database"}, "values": {"filled_shells": {"La 5d": {"electrons_per_atom": 2.5, "centre_eV": -2.14, "lower_mark_eV": -5.3, "upper_mark_eV": -0.3}, "La 4f": {"electrons_per_atom": 0.2, "centre_eV": -1.28, "lower_mark_eV": -2.8, "upper_mark_eV": -0.2}, "Y 4d": {"electrons_per_atom": 2.1, "centre_eV": -2.07, "lower_mark_eV": -5.3, "upper_mark_eV": -0.3}, "Ni 3d": {"electrons_per_atom": 8.9, "centre_eV": -1.64, "lower_mark_eV": -2.3, "upper_mark_eV": -1.0}, "In 5s": {"electrons_per_atom": 1.2, "centre_eV": -5.83, "lower_mark_eV": -7.9, "upper_mark_eV": -2.5}, "In 5p": {"electrons_per_atom": 2.3, "centre_eV": -2.44, "lower_mark_eV": -5.8, "upper_mark_eV": -0.4}}, "states_at_the_fermi_level_per_eV_per_atom": 0.73, "mean_states_per_eV_per_atom_in_ranges_from_the_fermi_level": {"−1.5 to 0 eV": 1.09, "−0.3 to 0 eV": 0.69, "0 to 0.3 eV": 0.64, "0 to 1.5 eV": 0.52}, "shares_at_the_fermi_level_percent": {"In 5p": 29, "Y 4d": 25, "Ni 3d": 21, "La 5d": 14, "La 4f": 2, "In 5s": 2, "the rest": 9}, "states_at_the_fermi_level_per_eV_per_atom_of_its_element": {"La 5d": 0.88, "La 4f": 0.12, "Y 4d": 0.81, "Ni 3d": 0.45, "In 5s": 0.036, "In 5p": 0.64}}, "ground_state": {"method": "r²SCAN", "program": "our DFT code", "energy_above_hull_meV_per_atom": 24, "magnetic_order": "none"}, "notes_on_the_results": {"notes": ["Within 1.5 eV of the Fermi level the density of states, per eV and atom and averaged over about 0.1 eV, is highest (3.79) at the lower end of that range. Within 1.5 eV of the Fermi level it is lowest (0.35) at +0.75 eV."]}, "run_times": {"this_property": ["Our DFT code, r²SCAN single point with density of states (9 atoms, 324 k-points, 1,700-point k-mesh for the density of states): 50 s on 16 vCPUs (AMD EPYC)."]}}